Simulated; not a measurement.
{"formula": "Ni3ZnB2", "space_group": "C2/m", "property": "Bader charges", "method": {"name": "r²SCAN, with Bader's analysis of the density", "program": "our DFT code", "known_error": "In our tests on over 100 crystals, our DFT code's and VASP's mean charges of an element differed by 0.01 e in the median, and by about 0.3 e at most, in perchlorates, where our DFT code's match a calculation with all the electrons."}, "notes": ["Sites are numbered by element in the order of the structure's list, and are given only where an element's atoms differ by 0.05 e or more.", "A Bader charge is not an oxidation state: in a salt it's usually smaller, and in an alloy it also counts how the atoms share the space.", "Our own script averages the atoms' charges, and gives any maximum of the density on a bond between two like atoms of a non-metal or metalloid to those atoms.", "Electrons between the atoms, as in an electride, count as an atom's unless the density has a maximum there."], "caution": "The crystal's structure or ground state is in some doubt; see the notes after the results.", "structure": {"cell": {"a": 9.425, "b": 2.854, "c": 8.359, "beta": 101.36}, "sites": [["Ni", "4i", 0.0054, 0, 0.2106], ["Ni", "4i", 0.1383, 0, 0.502], ["Ni", "4i", 0.282, 0, 0.2482], ["Zn", "4i", 0.3617, 0, 0.9753], ["B", "4i", 0.3434, 0, 0.6852], ["B", "4i", 0.4847, 0, 0.3872]], "relaxed_in": "r²SCAN", "starting_structure": "a measured one from the Crystallography Open Database"}, "values": {"mean_charges_e": {"Ni": 0.07, "Zn": 0.27, "B": -0.24}, "charges_of_unlike_sites_e": {"Ni1": 0.03, "Ni2": 0.26, "Ni3": -0.08}, "mean_basin_volumes_Å3": {"Ni": 9.9, "Zn": 11.7, "B": 6.8}}, "ground_state": {"method": "r²SCAN", "program": "our DFT code", "energy_above_hull_meV_per_atom": 0, "magnetic_order": "none"}, "notes_on_the_results": {"notes": ["The remaining notes are on the crystal's structure and ground state.", "Learned potentials relaxed some other structures of this formula and put them higher, and DFT didn't calculate them, so one may still be lower."]}, "run_times": {"this_property": ["Our DFT code, r²SCAN single point with Bader charges (12 atoms, 960 k-points): 19 s on 16 vCPUs (AMD EPYC)."]}}